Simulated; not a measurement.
{"material": "Ti₅Sn₃ on c-BN(001)", "family": "contacts to nitride semiconductors", "design": {"semiconductor": "c-BN", "face": "(001)", "contact": "Ti5Sn3"}, "name": "Ti₅Sn₃ on c-BN(001)", "semiconductor": "c-BN", "semiconductor_face": "(001)", "contact": "Ti5Sn3", "contact_structure": "relaxed from COD 1541129", "contact_space_group": "P6_3/mcm", "spin": "none, so any magnetic order is left out", "terminating_element": null, "segregated_element": null, "method": "Periodic cells of alternating semiconductor and contact, each with two interfaces and its own orientation of the contact, which takes the strain. The learned potential PET-MAD chose each cell's endings and arrangement. Our DFT code then relaxed all but the semiconductor's middle in r²SCAN (PAW, 480 eV). A barrier joins r²SCAN's Fermi level to the bulk's HSE06 band edges through the electrostatic potential in that middle, with spin–orbit coupling in the valence edge. It and the interface energy are means of the cell's two interfaces. The interface energy is against the bulk semiconductor and the strained contact, whose strain energy is the learned potential's, at the chemical potentials given, which are in the middle of any range that is left free, and against the pure element for any added atoms. That with no reservoir has each cell at the potentials that favour it least, of those that the two crystals allow. A relaxation has settled once its forces are under 0.12 eV/Å and the next step promises under 0.03 eV, or once they are under 0.35 eV/Å and two steps have gained under 0.03 eV.", "check_against_measurements": {"summary": "This method failed its comparison with measurements on such contacts. Against published electron barriers of 13 contacts on GaN and AlN, it was 1.16 eV off (root mean square), though studies of n-type and p-type layers differ by more than that among themselves. Within one study, the difference between two contacts was 1.00 eV off, which is worse than the 0.42 eV of predicting none. AlGaN₂, BN, most compounds and interface energies are unchecked. That comparison came before the search was made to favour stoichiometric faces, and a rerun of most of its cases was still worse than predicting none. The calculated gaps of GaN and AlN are 3.15 and 5.61 eV, against a measured 3.43 (Liu et al., MRS Proceedings) and 6.02 (Physical Review B 82, 075208, 2010). So these values are this method's, and aren't known to be a real contact's.", "properties": {}}, "notes": ["every interface is clean and at 0 K; the search lets the outer 3 to 4 Å of each crystal mix, which for a reactive metal can take up most or all of the contact, as that may be only 11 Å thick", "the search is short and can miss the lowest arrangement, and the barriers have no image lowering or band bending", "the k-mesh is shifted to leave out the zone's centre, so states at a band's very edge aren't sampled; a negative barrier means that the Fermi level lies in the band, and its size is rough", "VASP supplied the band edges' small steps from the k-mesh to the true extrema, and the spin–orbit shift", "in choosing the cells, any more or less N than a stoichiometric face has was priced at whichever end of the semiconductor's range of chemical potentials favours it least"], "caution": "Some of these results are doubtful; see the notes after them.", "electron_barrier_eV": 2.75, "hole_barrier_eV": 3.03, "hse06_band_gap_eV": 5.78, "interface_energy_J_per_m2": 2.6, "interface_energy_with_no_reservoir_J_per_m2": 3.16, "values_are": "means over the cells", "cells_without_a_result": 0, "barrier_standard_error_eV": 0.27, "barrier_standard_error_is": "from the 0.27 eV by which such a contact's cells usually scatter", "chemical_potentials_against_the_elements_eV": {"B": -1.32, "N": -1.32, "Ti": -0.36, "Sn": -0.59}, "cells": [{"contact_face": "(10-10)", "contact_strains_percent": [-4.7, -5.8], "area_angstrom2": 39.2, "formula": "B55N56Sn12Ti24", "electron_barrier_eV": 2.75, "hole_barrier_eV": 3.03, "interface_energy_J_per_m2": 2.6, "rough_electron_barriers_at_the_semiconductors_upper_and_lower_faces_from_the_field_in_its_middle_eV": [2.83, 2.68], "k_mesh": [6, 4, 1], "largest_force_eV_per_angstrom": 0.188, "relaxation_settled": true, "thickest_mixed_layer_angstrom": 2.2, "contact_atoms": 36, "contact_atoms_over_3.6_angstrom_from_the_semiconductors": 18, "structure_from_the_learned_potential": {"lattice_angstrom": [[5.11, 0.0, 0.0], [0.0, 7.665, 0.0], [-1.265, 1.91, 33.465]], "species": ["Sn", "Sn", "Ti", "N", "Ti", "Ti", "Ti", "Ti", "Ti", "B", "N", "N", "N", "B", "B", "B", "B", "B", "B", "N", "N", "N", "N", "N", "N", "B", "B", "B", "B", "B", "B", "N", "N", "N", "N", "N", "N", "B", "B", "B", "B", "B", "B", "N", "N", "N", "N", "N", "N", "B", "B", "B", "B", "B", "B", "N", "N", "N", "N", "N", "N", "B", "B", "B", "B", "B", "B", "N", "N", "N", "N", "N", "N", "B", "B", "B", "B", "B", "B", "N", "N", "N", "N", "N", "N", "B", "B", "B", "B", "B", "B", "N", "N", "N", "N", "N", "N", "B", "B", "B", "B", "B", "B", "N", "N", "N", "N", "N", "N", "B", "B", "B", "B", "B", "B", "N", "N", "N", "N", "Ti", "Ti", "Ti", "Ti", "Sn", "Sn", "Sn", "Sn", "Ti", "Ti", "Ti", "Ti", "Ti", "Sn", "Sn", "Ti", "Ti", "Ti", "Ti", "Ti", "Sn", "Sn", "Sn", "Sn", "Ti", "Ti", "Ti", "Ti"], "cartesian_positions_angstrom": [[3.849, 1.936, -11.37], [1.238, 0.364, -11.329], [1.278, 3.345, -11.25], [2.506, 4.946, -11.206], [3.766, 6.578, -11.231], [3.742, 4.207, -9.557], [1.307, 5.838, -9.364], [2.562, 1.264, -9.101], [0.018, 1.294, -9.056], [3.887, 6.189, -8.747], [3.818, 2.641, -8.108], [1.29, 7.58, -8.075], [3.851, 7.514, -8.031], [0.305, 5.15, -7.228], [2.234, 5.134, -7.226], [2.541, 7.609, -7.158], [0.034, 7.612, -7.15], [4.981, 2.583, -7.142], [2.665, 2.575, -7.142], [0.02, 3.858, -6.356], [2.524, 3.856, -6.351], [5.109, 1.279, -6.3], [2.55, 1.275, -6.3], [2.542, 6.354, -6.282], [0.024, 6.364, -6.27], [3.832, 3.867, -5.419], [1.273, 3.834, -5.401], [1.275, 1.287, -5.392], [3.835, 6.355, -5.397], [3.828, 1.275, -5.377], [1.284, 6.377, -5.354], [3.83, 2.568, -4.53], [3.83, 7.658, -4.512], [3.832, 5.102, -4.504], [1.275, 2.557, -4.52], [1.279, 7.672, -4.501], [1.278, 5.098, -4.49], [2.557, 0.002, -3.598], [2.555, 2.562, -3.606], [2.556, 5.103, -3.591], [5.107, -0.001, -3.598], [5.107, 2.563, -3.607], [5.11, 5.103, -3.589], [2.555, 1.278, -2.71], [2.555, 3.832, -2.71], [2.555, 6.387, -2.71], [5.11, 1.278, -2.71], [5.11, 3.832, -2.71], [5.11, 6.387, -2.71], [3.832, 6.387, -1.807], [3.832, 1.278, -1.807], [3.832, 3.832, -1.807], [1.278, 6.387, -1.807], [1.278, 1.278, -1.807], [1.278, 3.832, -1.807], [3.832, 7.665, -0.903], [3.832, 2.555, -0.903], [3.832, 5.11, -0.903], [1.278, 7.665, -0.903], [1.278, 2.555, -0.903], [1.278, 5.11, -0.903], [0.0, 5.11, 0.0], [0.0, 0.0, 0.0], [0.0, 2.555, 0.0], [2.555, 5.11, 0.0], [2.555, 0.0, 0.0], [2.555, 2.555, 0.0], [0.0, 6.387, 0.903], [0.0, 1.278, 0.903], [0.0, 3.832, 0.903], [2.555, 6.387, 0.903], [2.555, 1.278, 0.903], [2.555, 3.832, 0.903], [1.278, 3.832, 1.807], [1.278, 6.387, 1.807], [1.278, 1.278, 1.807], [3.832, 3.832, 1.807], [3.832, 6.387, 1.807], [3.832, 1.278, 1.807], [1.278, 5.11, 2.71], [1.278, 7.665, 2.71], [1.278, 2.555, 2.71], [3.832, 5.11, 2.71], [3.832, 7.665, 2.71], [3.832, 2.555, 2.71], [2.556, 2.554, 3.608], [2.556, 5.112, 3.602], [2.556, 0.002, 3.606], [0.0, 2.544, 3.619], [0.001, 5.113, 3.594], [0.0, 0.008, 3.62], [5.112, 3.831, 4.502], [2.557, 3.836, 4.508], [5.109, 6.393, 4.507], [2.555, 6.39, 4.511], [2.556, 1.27, 4.527], [5.111, 1.271, 4.564], [1.27, 3.848, 5.38], [3.844, 3.849, 5.38], [3.846, 6.375, 5.389], [1.265, 6.378, 5.387], [1.308, 1.276, 5.44], [3.805, 1.271, 5.44], [1.262, 5.116, 6.276], [3.855, 5.114, 6.281], [1.302, 2.565, 6.329], [3.813, 2.563, 6.326], [1.305, 7.651, 6.372], [3.808, 7.648, 6.372], [2.557, 5.185, 7.094], [2.558, 2.914, 7.117], [2.557, 7.22, 7.146], [5.112, 2.573, 7.234], [0.003, 7.65, 7.258], [0.004, 5.104, 7.297], [5.109, 3.798, 8.067], [2.555, 4.007, 8.11], [0.015, 6.385, 8.162], [5.115, 1.364, 8.16], [2.536, 5.866, 9.27], [3.845, 3.04, 9.492], [1.255, 3.043, 9.488], [5.103, 0.069, 9.574], [2.55, 0.724, 10.435], [5.098, 5.185, 10.698], [2.543, 4.403, 11.916], [5.104, 1.673, 11.922], [1.272, 6.88, 12.447], [3.822, 6.88, 12.456], [5.093, 3.947, 13.375], [2.548, 2.028, 13.214], [5.1, 1.489, 14.85], [2.544, 7.606, 14.877], [5.106, 6.148, 14.882], [2.549, 4.563, 14.844], [2.566, 2.043, 16.628], [5.091, 4.07, 16.656], [3.826, 6.893, 17.258], [1.274, 6.891, 17.282], [5.124, 1.601, 17.76], [2.534, 4.51, 17.756], [5.064, 5.428, 19.305], [2.588, 0.694, 19.314], [1.271, 3.06, 19.797], [3.833, 3.055, 19.764], [5.177, 0.09, 20.636], [2.482, 6.02, 20.592]]}, "structure_relaxed_in_r2scan": {"lattice_angstrom": [[5.11, 0.0, 0.0], [0.0, 7.665, 0.0], [-1.246, 1.892, 33.406]], "species": ["Sn", "Sn", "Ti", "N", "Ti", "Ti", "Ti", "Ti", "Ti", "B", "N", "N", "N", "B", "B", "B", "B", "B", "B", "N", "N", "N", "N", "N", "N", "B", "B", "B", "B", "B", "B", "N", "N", "N", "N", "N", "N", "B", "B", "B", "B", "B", "B", "N", "N", "N", "N", "N", "N", "B", "B", "B", "B", "B", "B", "N", "N", "N", "N", "N", "N", "B", "B", "B", "B", "B", "B", "N", "N", "N", "N", "N", "N", "B", "B", "B", "B", "B", "B", "N", "N", "N", "N", "N", "N", "B", "B", "B", "B", "B", "B", "N", "N", "N", "N", "N", "N", "B", "B", "B", "B", "B", "B", "N", "N", "N", "N", "N", "N", "B", "B", "B", "B", "B", "B", "N", "N", "N", "N", "Ti", "Ti", "Ti", "Ti", "Sn", "Sn", "Sn", "Sn", "Ti", "Ti", "Ti", "Ti", "Ti", "Sn", "Sn", "Ti", "Ti", "Ti", "Ti", "Ti", "Sn", "Sn", "Sn", "Sn", "Ti", "Ti", "Ti", "Ti"], "cartesian_positions_angstrom": [[3.831, 1.928, -11.376], [1.219, 0.344, -11.317], [1.262, 3.331, -11.266], [2.493, 4.942, -11.211], [3.763, 6.571, -11.211], [3.741, 4.186, -9.604], [1.31, 5.791, -9.403], [2.555, 1.307, -9.093], [0.019, 1.348, -9.06], [3.892, 6.141, -8.682], [3.811, 2.645, -8.115], [1.284, 7.591, -8.094], [3.846, 7.498, -8.051], [0.227, 5.158, -7.268], [2.321, 5.148, -7.262], [2.536, 7.602, -7.183], [0.03, 7.611, -7.178], [5.03, 2.592, -7.172], [2.617, 2.581, -7.17], [0.015, 3.866, -6.36], [2.526, 3.862, -6.364], [5.101, 1.283, -6.31], [2.557, 1.274, -6.312], [2.543, 6.361, -6.29], [0.026, 6.366, -6.288], [3.826, 3.867, -5.441], [1.276, 3.844, -5.426], [1.276, 1.288, -5.418], [3.838, 6.361, -5.42], [3.829, 1.266, -5.405], [1.281, 6.383, -5.384], [3.831, 2.563, -4.532], [3.834, 7.655, -4.509], [3.834, 5.108, -4.51], [1.273, 2.567, -4.522], [1.281, 7.675, -4.507], [1.278, 5.104, -4.503], [2.557, -0.0, -3.609], [2.553, 2.561, -3.618], [2.553, 5.105, -3.608], [5.112, -0.001, -3.61], [5.107, 2.56, -3.616], [5.114, 5.106, -3.608], [2.555, 1.278, -2.71], [2.555, 3.832, -2.71], [2.555, 6.387, -2.71], [5.11, 1.278, -2.71], [5.11, 3.832, -2.71], [5.11, 6.387, -2.71], [3.832, 6.387, -1.807], [3.832, 1.278, -1.807], [3.832, 3.832, -1.807], [1.278, 6.387, -1.807], [1.278, 1.278, -1.807], [1.278, 3.832, -1.807], [3.832, 7.665, -0.903], [3.832, 2.555, -0.903], [3.832, 5.11, -0.903], [1.278, 7.665, -0.903], [1.278, 2.555, -0.903], [1.278, 5.11, -0.903], [0.0, 5.11, 0.0], [0.0, 0.0, 0.0], [0.0, 2.555, 0.0], [2.555, 5.11, 0.0], [2.555, 0.0, 0.0], [2.555, 2.555, 0.0], [0.0, 6.387, 0.903], [0.0, 1.278, 0.903], [0.0, 3.832, 0.903], [2.555, 6.387, 0.903], [2.555, 1.278, 0.903], [2.555, 3.832, 0.903], [1.278, 3.832, 1.807], [1.278, 6.387, 1.807], [1.278, 1.278, 1.807], [3.832, 3.832, 1.807], [3.832, 6.387, 1.807], [3.832, 1.278, 1.807], [1.278, 5.11, 2.71], [1.278, 7.665, 2.71], [1.278, 2.555, 2.71], [3.832, 5.11, 2.71], [3.832, 7.665, 2.71], [3.832, 2.555, 2.71], [2.555, 2.553, 3.611], [2.555, 5.109, 3.608], [2.555, 0.003, 3.614], [-0.0, 2.546, 3.618], [-0.0, 5.111, 3.604], [0.0, 0.006, 3.621], [5.108, 3.825, 4.495], [2.557, 3.832, 4.501], [5.109, 6.397, 4.508], [2.553, 6.39, 4.506], [2.555, 1.274, 4.522], [5.11, 1.272, 4.552], [1.264, 3.844, 5.388], [3.846, 3.849, 5.392], [3.843, 6.379, 5.407], [1.265, 6.378, 5.408], [1.309, 1.272, 5.456], [3.801, 1.279, 5.456], [1.257, 5.108, 6.274], [3.85, 5.114, 6.28], [1.295, 2.568, 6.327], [3.81, 2.572, 6.33], [1.302, 7.647, 6.372], [3.808, 7.65, 6.368], [2.552, 5.118, 7.092], [2.551, 2.889, 7.12], [2.558, 7.282, 7.204], [5.108, 2.579, 7.255], [0.0, 7.653, 7.268], [0.0, 5.097, 7.306], [5.106, 3.804, 8.084], [2.552, 3.982, 8.128], [0.007, 6.388, 8.15], [5.107, 1.351, 8.154], [2.534, 5.858, 9.21], [3.845, 3.032, 9.496], [1.255, 3.038, 9.493], [5.101, 0.051, 9.567], [2.546, 0.71, 10.428], [5.099, 5.159, 10.706], [2.546, 4.366, 11.967], [5.102, 1.641, 11.947], [1.277, 6.845, 12.462], [3.814, 6.847, 12.464], [5.102, 3.896, 13.412], [2.547, 2.015, 13.27], [5.099, 1.394, 14.831], [2.543, 7.579, 14.882], [5.102, 6.098, 14.883], [2.545, 4.597, 14.845], [2.563, 2.037, 16.578], [5.073, 4.014, 16.636], [3.82, 6.852, 17.246], [1.269, 6.856, 17.261], [5.121, 1.544, 17.718], [2.517, 4.49, 17.727], [5.062, 5.392, 19.276], [2.58, 0.678, 19.279], [1.261, 3.022, 19.763], [3.83, 3.028, 19.696], [5.156, 0.064, 20.581], [2.49, 5.989, 20.507]]}}], "notes_on_the_results": {"notes": ["in its cell the two crystals have mixed, so the interface isn't abrupt: the barrier there is that of the mixed layer found, and not of the contact's own crystal and face, and the interface energy includes the heat of that reaction, as far as this thin cell and short search let it go", "the search could add or remove atoms at the chemical potentials given, as if from a reservoir, and the interface energy includes what that gained; had the two crystals been their only source, with pure elements left over, the same cells would give 3.16 J/m², or less if those elements reacted in turn"]}, "run_times": ["structure search with the learned potential PET-MAD (147 atoms): 1,173 s on 16 vCPUs (AMD EPYC).", "r²SCAN relaxation in our DFT code (147 atoms): 286 s on 16 vCPUs (AMD EPYC).", "r²SCAN single point in our DFT code (147 atoms): 375 s on 16 vCPUs (AMD EPYC)."]}